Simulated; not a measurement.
{"formula": "YCr4Cm3O12", "space_group": "Pm", "property": "effective masses", "method": {"name": "r²SCAN+U without spin–orbit coupling or phonons, as the bare bands' conductivity masses, averaged over each edge's carriers at 300 K", "program": "The DFT code and BoltzTraP2 26.3.1"}, "notes": ["A carrier's mass is the harmonic mean over directions.", "The distance to the next band is the least at one k-point, among the states within 0.1 eV of the edge.", "The masses are averaged over magnetic domains.", "A density-of-states mass is that of one band with both spins which would hold as many carriers.", "The moments are held in their order, which a real crystal may have lost at 300 K. Another order, even of nearly the same energy, can halve or double a heavy mass.", "These masses can depend strongly on the U, and with the same U two codes differed by a quarter in one of our tests. Real carriers in such a crystal may hop as small polarons, which are left out.", "In reality an actinide's 5f bands are much changed by spin–orbit coupling and by correlation, which are left out, so the figures for any edge that is made of them are only a rough guide.", "Coordinates of k are in the reciprocal axes of the conventional cell.", "The remaining notes are on the crystal's structure and ground state.", "Nearly all the compounds of Cm from which the hull is built are copies of like elements' compounds, so a missing competing phase is likelier than usual.", "In our tests on oxides, the gap in r²SCAN with a U missed measured ones by 0.5 eV on average, and was about as often too wide as too narrow.", "With spin–orbit coupling a gap in r²SCAN+U is usually too narrow, so it needn't be nearer the real one than the gap without.", "r²SCAN+U can choose the wrong magnetic order, or give one to a crystal that really has none."], "caution": "Some of these results are doubtful; see the notes after them.", "structure": {"cell": {"a": 5.352, "b": 7.658, "c": 5.541, "beta": 89.94}, "sites": [["Y", "1a", 0.0017, 0, 0.0016], ["Cr", "2c", 0.0176, 0.2482, 0.5625], ["Cr", "2c", 0.5166, 0.2478, 0.0632], ["Cm", "1a", 0.53, 0, 0.5078], ["Cm", "1b", 0.0302, 0.5, 0.1163], ["Cm", "1b", 0.503, 0.5, 0.6188], ["O", "1a", 0.106, 0, 0.5974], ["O", "1a", 0.4139, 0, 0.0865], ["O", "1b", 0.6049, 0.5, 0.0413], ["O", "1b", 0.9283, 0.5, 0.5382], ["O", "2c", 0.2198, 0.2949, 0.8575], ["O", "2c", 0.3159, 0.2954, 0.359], ["O", "2c", 0.7237, 0.2001, 0.7721], ["O", "2c", 0.8187, 0.1968, 0.2636]], "relaxed_in": "r²SCAN+U (U = 1 eV on Cr)", "starting_structure": "a guess, made by putting other elements into another crystal's structure, with its cell estimated from like compounds, by learned potentials and a fit to DFT's volumes"}, "values": {"electron_mass_mₑ": 1.3, "electron_masses_by_direction_mₑ": {"along b": 1.1, "along [101]": 1.2, "along [10−1]": 1.6}, "electron_density_of_states_mass_mₑ": 3.8, "effective_density_of_conduction_states_at_300_K_per_cm3": 1.9e+20, "conduction_bottom_at": "Γ", "distance_to_the_next_conduction_band_of_its_spin_eV": 0.0, "distance_to_the_conduction_bottom_of_the_other_spin_eV": 0.02, "hole_mass_mₑ": 6.7, "hole_masses_by_direction_mₑ": {"at 14° from a": 5.3, "at 14° from the normal to the ab plane": 7.5, "along b": 8.2}, "hole_density_of_states_mass_mₑ": 6.8, "effective_density_of_valence_states_at_300_K_per_cm3": 4.5e+20, "valence_top_at": "near k = (0.5, 0.12, −0.49)", "distance_to_the_next_valence_band_of_its_spin_eV": 0.01, "distance_to_the_valence_top_of_the_other_spin_eV": 0.07}, "ground_state": {"method": "r²SCAN+U", "program": "dft", "energy_above_hull_meV_per_atom": 2, "magnetic_order": "ferrimagnetic", "kind_of_order_is_decided_in_this_method": false}, "notes_on_the_results": {"notes": ["The remaining notes are on the crystal's structure and ground state.", "The magnetic order is undecided, since the lowest states are too close to rank with confidence.", "The gap depends on the order: in r²SCAN+U and on the same k-points, another state, with opposed spins and no net moment, has a gap that is 0.13 eV narrower."], "on_the_method": {"known_error": "We have no test on magnets or on bands as narrow as its holes', whose masses depend strongly on the functional and the U, and whose real carriers often hop as small polarons."}}, "run_times": {"this_property": ["r²SCAN+U single point with band energies, 6 runs (20 atoms, 192 k-points, spin-polarised): from 3.9 min (bands at 1 k-point) to 9.6 min (bands at 320 k-points) on 16 vCPUs (Intel Xeon), summing to 44 min.", "BoltzTraP2, band interpolation and Boltzmann transport (20 atoms, 18 bands, 658 irreducible k-points): 18 s on 4 vCPUs (AMD EPYC).", "Together these used 12 vCPU-hours."]}}